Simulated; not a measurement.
{"material": "amorphous Sc₂O₃", "defect": "Al in place of Sc", "method": "These results are calculated by density functional theory, in the hybrid HSE06 unless a key names another functional. The film is modelled by 6 periodic cells, with no surface, which were chosen from 11 for a low energy and a wide gap. First the learned potential PET-MAD-S 1.6 quenched them from the melt at about 300 K/ps, with springs to keep hot anions from pairing. r²SCAN then aged each by keeping whichever of over 100 local disturbances lowered it, and r²SCAN+rVV10 relaxed it to zero stress. Plain r²SCAN then relaxed its atoms once more. Each site is a random Sc atom of a cell. The film only relaxes about the defect, and isn't melted or annealed with it, so an impurity that was there during growth may be bonded otherwise. Our plane-wave PAW DFT code relaxed each charge at fixed volume and spin, first in r²SCAN (500 eV) from distorted starts and from the neighbouring charges' structures, and then in HSE06 (450 eV) from the best of those, at Γ. Spin–orbit coupling and zero-point motion are left out. Charged cells have Kumagai and Oba's correction, and vertical levels that of Gake et al., both in our own code, with the film's dielectric constants from perturbation theory in r²SCAN, at Γ in one to three of its cells.", "known_error": "In our tests, mostly on vacancies, H and main-group guests in oxides and nitrides, a site's thermodynamic level in HSE06 moved by 0.05 eV in VASP at the same structures (root mean square), by 0.2 in a cell four times as large, and by 0.2 with 60% more starts, which moved a mean of six sites by 0.1. Most hardly moved, and a few by 1 eV or more. Those starts moved HSE06's vertical levels by 0.4 eV, and formation energies in both HSE06 and r²SCAN by 0.2, apart from two sites in Si₃N₄. Where we compared them, HSE06's gaps of such cells lay from about 1.5 eV under measured ones (SiO₂ and AlN) to about 1 over (Nb₂O₅), so whether a level near an edge is in a real film's gap isn't settled.", "check_against_measurements": "In HSE06, eleven vertical levels in amorphous oxides were 0.9 eV from measured absorption, photoemission and detrapping energies (root mean square), which misses our bar of 0.6, though an absorption also has the attraction that these leave out. The error in a change was 1.2 eV, against 2.1 for predicting none. HSE06's thermodynamic levels in two silicate glasses failed against redox potentials in melts: under 80% of pairs were in order, and changes were worse than predicting none. A melt compensates each charge and these cells don't, and the errors follow the defect's charge, by about 1 eV for each unit.", "definitions": "A level is the Fermi level at which two relaxed charges are equal in energy, whatever barrier lies between them. A vertical level keeps the atoms of its first charge, and has no attraction between electron and hole. Each method's edges are its own highest filled and lowest empty levels of the same cell with nothing added. They can be tail states, and they and the film's own traps can lie on the miscoordinated atoms that a fast quench leaves. U is the level at which a charge gains an electron less that at which it loses one. It is given only at sites where every carrier is on or beside the defect, and the spin on the Al changes in both steps with no bond between anions made or broken, so its mean needn't be the difference of the mean levels. A carrier counts as spread if under about half of it lies in a sphere of 15 atoms' volume. So small a cell can't hold a shallow, hydrogen-like state. A state with no unpaired electron is spin-restricted. Each method has its own state of each charge, which is the lowest that it found, except that one with a spread carrier has to be 0.7 eV lower to count, and one with a carrier trapped elsewhere 0.5 eV. Charges that weren't tried can be lower, as the film itself can trap further carriers. A bond is any contact within 0.45 Å of the covalent radii's sum that no third atom bridges at over 80°. Formation energies have the Fermi level at the method's own valence edge, and exchange atoms with fcc Al and hcp Sc. They leave out what the glass itself gained, where undoing the defect shows a gain. If the Al held all the change, its formal valence would be the charge plus 3. An atom's spin or share is that in its Voronoi cell.", "charges_tried": ["+1", "0", "−1"], "site": "5 of 6", "place_angstrom": [2.27, 8.16, 5.33], "bonds_of_the_Sc_that_was_there_in_r2scan": "O at 1.98, O at 2.03, O at 2.18, O at 2.20, O at 2.31, O at 2.53 Å", "the_host_cells_atoms_by_number_of_bonds_in_r2scan": {"O": {"3": 8, "4": 53, "5": 2}, "Sc": {"5": 11, "6": 26, "7": 5}}, "structure_before_relaxing_made_from_the_r2scan_host": {"lattice_angstrom": [[10.518, -0.123, 0.108], [-0.118, 10.982, 0.083], [0.105, 0.084, 10.846]], "positions_angstrom": {"O1": [6.5, -0.03, 3.46], "O2": [6.84, 2.67, 5.05], "O3": [3.23, 4.29, 2.77], "O4": [3.95, -0.95, 3.33], "O5": [5.04, 7.86, 0.3], "O6": [5.99, 0.11, 6.39], "O7": [1.18, 1.28, 5.27], "O8": [9.23, 2.09, 10.16], "O9": [8.89, 8.97, 6.63], "O10": [5.4, 5.91, -1.46], "O11": [10.9, 10.58, 10.19], "O12": [6.25, -0.32, 0.74], "O13": [9.0, -0.37, 1.39], "O14": [6.27, 8.39, 5.98], "O15": [8.16, 3.49, 7.5], "O16": [5.26, 9.25, 8.31], "O17": [3.16, 1.71, 8.37], "O18": [5.86, 2.42, 2.44], "O19": [6.55, 3.13, 10.33], "O20": [8.63, 0.66, 7.03], "O21": [10.67, 5.75, 2.15], "O22": [0.53, 10.8, 7.45], "O23": [5.48, 3.18, 7.77], "O24": [0.5, 2.74, 8.07], "O25": [7.52, 6.22, 3.82], "O26": [0.6, 2.98, 2.21], "O27": [2.74, 4.35, 7.74], "O28": [1.46, 2.12, 10.8], "O29": [7.48, 7.95, 8.78], "O30": [11.72, 0.1, 1.99], "O31": [9.42, 0.78, 4.06], "O32": [5.35, 4.83, 4.64], "O33": [3.49, 9.95, 0.95], "O34": [5.79, 8.33, 3.07], "O35": [3.35, 1.62, 3.09], "O36": [3.02, 10.1, 9.26], "O37": [5.55, 5.5, 1.45], "O38": [8.7, 8.67, 3.5], "O39": [9.23, 3.96, 4.58], "O40": [8.34, 5.58, 9.3], "O41": [8.46, 2.61, 1.83], "O42": [0.13, 5.57, 7.64], "O43": [3.38, 10.1, 5.92], "O44": [1.27, 3.91, 5.24], "O45": [11.55, 6.57, 4.77], "O46": [8.19, 5.34, 1.13], "O47": [3.52, 7.18, 3.81], "O48": [-0.1, 8.02, 9.47], "O49": [8.73, 6.26, 6.18], "O50": [6.28, 5.56, 6.9], "O51": [2.6, 6.85, 1.38], "O52": [7.87, 8.06, 0.92], "O53": [2.52, 6.78, 9.68], "O54": [5.7, 11.73, 9.17], "O55": [8.25, 10.55, 9.48], "O56": [1.39, 8.05, 7.1], "O57": [3.48, 4.03, 10.62], "O58": [3.83, 2.79, 5.69], "O59": [3.76, 6.68, 6.73], "O60": [0.93, 9.63, 4.45], "O61": [-0.04, 8.36, 1.3], "O62": [3.76, 12.43, 0.53], "O63": [0.44, 4.79, 10.35], "Sc64": [4.93, 9.73, 10.27], "Sc65": [4.77, 0.51, 2.03], "Sc66": [1.0, 6.9, 11.03], "Sc67": [4.08, 6.03, 10.86], "Sc68": [-0.15, 9.83, 2.69], "Sc69": [2.46, 0.13, 4.19], "Sc70": [1.27, 9.39, 8.56], "Sc71": [10.0, 0.84, 8.66], "Sc72": [1.88, 3.52, 9.44], "Sc73": [7.03, 6.83, 10.56], "Sc74": [2.06, 2.59, 6.62], "Sc75": [2.07, 5.88, 3.12], "Sc76": [4.53, 3.13, 3.89], "Sc77": [4.14, 10.96, 7.67], "Sc78": [3.9, 8.4, 2.1], "Sc79": [8.91, 6.89, 2.31], "Sc80": [9.2, 7.08, 8.05], "Sc81": [5.51, 6.31, 3.33], "Sc82": [9.27, 9.21, -0.13], "Sc83": [2.1, 6.3, 7.84], "Sc84": [7.44, 4.71, 5.33], "Sc85": [7.19, 9.55, 2.24], "Sc86": [7.39, 1.07, 10.39], "Sc87": [6.74, 4.52, 8.58], "Sc88": [9.63, 4.0, 8.81], "Sc89": [10.09, -0.31, 5.8], "Sc90": [7.99, 7.82, 5.19], "Sc91": [4.67, 2.43, 9.55], "Sc92": [5.48, 7.33, 7.62], "Sc93": [4.44, 4.57, 6.56], "Sc94": [2.24, 11.23, 10.89], "Sc95": [7.3, 9.84, 7.71], "Sc96": [10.63, 2.53, 4.25], "Sc97": [6.94, 1.9, 6.86], "Sc98": [2.62, 2.8, 1.51], "Sc99": [7.62, 1.66, 3.51], "Sc100": [6.74, 3.82, 1.28], "Sc101": [9.84, 4.16, 1.33], "Sc102": [5.27, 9.84, 4.9], "Sc103": [-0.06, 5.33, 5.59], "Sc104": [-0.33, 1.41, 0.99], "Al105": [2.27, 8.16, 5.33]}}, "gap_in_hse06_ev": 5.32, "gap_in_r2scan_ev": 4.04, "levels": [{"charges": "+1/0", "above_valence_edge_in_hse06_ev": 0.82, "below_conduction_edge_in_hse06_ev": 4.5, "above_valence_edge_in_r2scan_ev": 0.15, "notes_on_hse06": ["Here a carrier lies mainly on the film's atoms beyond the defect's first neighbours at charge +1, in a trap that the film has anyway or that the defect made."]}, {"charges": "0/−1", "above_valence_edge_in_hse06_ev": 4.76, "below_conduction_edge_in_hse06_ev": 0.56, "above_valence_edge_in_r2scan_ev": 3.89, "notes_on_hse06": ["Here a carrier lies mainly on the film's atoms beyond the defect's first neighbours at charge −1, in a trap that the film has anyway or that the defect made."]}], "states_in_hse06": [{"charge": "+1", "unpaired_electrons": 1, "carriers": "some trapped elsewhere in the film", "lowest_of_the_charges_tried_at_fermi_levels": "below 0.82 eV", "formation_energy_in_r2scan_ev": 1.34, "correction_included_in_hse06_ev": -0.03, "bonds_of_the_added_Al": "O at 1.77, O at 1.78, O at 1.79, O at 1.80 Å", "atoms_with_most_spin": [{"atom": "O3", "spin": 0.82, "from_the_added_atom_angstrom": 4.8, "bonds": "Sc at 2.18, Sc at 2.21, Sc at 2.23 Å"}], "other_minima": [{"uncorrected_energy_over_this_in_hse06_ev": 0.23, "unpaired_electrons": 1}, {"uncorrected_energy_over_this_in_hse06_ev": 0.47, "unpaired_electrons": 1}], "unpaired_electrons_tried_in_either_method": [1], "starts": {"HSE06": 4, "r²SCAN": 12}, "largest_force_ev_per_angstrom": 0.008, "relaxed_positions_of_atoms_that_moved_over_0.15_angstrom": {"O6": [6.12, 0.06, 6.47], "O7": [1.15, 1.56, 5.22], "O21": [10.63, 5.76, 1.95], "O22": [0.62, 10.96, 7.35], "O26": [0.55, 3.06, 2.05], "O30": [11.65, 0.15, 1.86], "O34": [5.58, 8.25, 3.12], "O37": [5.33, 5.23, 1.62], "O39": [9.22, 3.9, 4.77], "O43": [3.47, 10.62, 5.98], "O44": [1.31, 4.5, 4.52], "O45": [10.68, 6.93, 4.44], "O47": [2.67, 7.6, 3.98], "O53": [2.54, 6.64, 9.64], "O56": [1.42, 8.05, 6.78], "O59": [3.92, 6.53, 6.9], "O60": [0.82, 9.83, 4.47], "Sc64": [4.88, 9.57, 10.34], "Sc68": [-0.27, 9.99, 2.66], "Sc69": [2.52, 0.26, 4.33], "Sc70": [1.27, 9.43, 8.36], "Sc74": [2.2, 2.37, 6.82], "Sc75": [1.74, 5.98, 3.15], "Sc77": [4.26, 10.92, 7.79], "Sc78": [3.66, 8.43, 2.33], "Sc81": [5.76, 6.26, 3.26], "Sc89": [10.06, -0.11, 5.77], "Sc96": [10.68, 2.7, 4.12], "Sc101": [9.72, 4.21, 1.15], "Sc103": [-0.17, 5.45, 5.5], "Al105": [1.36, 8.21, 5.02]}}, {"charge": "0", "unpaired_electrons": 0, "lowest_of_the_charges_tried_at_fermi_levels": "above 0.82 eV and below 4.76 eV", "formation_energy_in_r2scan_ev": 1.49, "bonds_of_the_added_Al": "O at 1.78, O at 1.78, O at 1.79, O at 1.79 Å", "unpaired_electrons_tried_in_either_method": [0], "starts": {"HSE06": 2, "r²SCAN": 11}, "largest_force_ev_per_angstrom": 0.018, "relaxed_positions_of_atoms_that_moved_over_0.15_angstrom": {"O3": [3.26, 4.32, 2.63], "O6": [6.12, 0.08, 6.49], "O7": [1.14, 1.56, 5.24], "O22": [0.62, 10.95, 7.37], "O30": [11.62, 0.13, 1.87], "O34": [5.52, 8.22, 3.08], "O37": [5.64, 5.43, 1.34], "O38": [8.56, 8.8, 3.45], "O39": [9.19, 3.95, 4.77], "O43": [3.47, 10.66, 6.0], "O44": [1.27, 4.55, 4.64], "O45": [10.4, 7.06, 4.5], "O47": [2.54, 7.53, 3.96], "O49": [8.57, 6.26, 6.35], "O56": [1.38, 8.03, 6.76], "O58": [3.71, 2.91, 5.61], "O59": [3.9, 6.54, 6.88], "O60": [0.8, 9.84, 4.48], "Sc64": [4.87, 9.6, 10.34], "Sc68": [-0.3, 10.0, 2.67], "Sc69": [2.5, 0.26, 4.35], "Sc70": [1.26, 9.42, 8.37], "Sc74": [2.19, 2.4, 6.82], "Sc75": [1.92, 5.75, 3.12], "Sc77": [4.25, 10.95, 7.81], "Sc78": [3.59, 8.43, 2.36], "Sc79": [9.1, 6.95, 2.43], "Sc81": [5.8, 6.26, 3.16], "Sc85": [7.05, 9.45, 2.22], "Sc89": [10.05, -0.1, 5.8], "Sc90": [8.19, 7.87, 5.23], "Sc96": [10.66, 2.74, 4.18], "Sc103": [-0.23, 5.5, 5.53], "Al105": [1.24, 8.18, 4.99]}}, {"charge": "−1", "unpaired_electrons": 1, "carriers": "some trapped elsewhere in the film", "lowest_of_the_charges_tried_at_fermi_levels": "above 4.76 eV", "formation_energy_in_r2scan_ev": 5.38, "correction_included_in_hse06_ev": 0.19, "bonds_of_the_added_Al": "O at 1.76, O at 1.78, O at 1.79, O at 1.79 Å", "atoms_with_most_spin": [{"atom": "Sc81", "spin": 0.33, "from_the_added_atom_angstrom": 5.2, "bonds": "O at 2.00, O at 2.02, O at 2.04, O at 2.07 Å"}, {"atom": "Sc78", "spin": 0.31, "from_the_added_atom_angstrom": 3.6, "bonds": "O at 2.07, O at 2.10, O at 2.11, O at 2.14, O at 2.15, O at 2.60 Å"}], "other_minima": [{"uncorrected_energy_over_this_in_hse06_ev": 0.46, "unpaired_electrons": 1}], "unpaired_electrons_tried_in_either_method": [1], "starts": {"HSE06": 3, "r²SCAN": 13}, "largest_force_ev_per_angstrom": 0.02, "relaxed_positions_of_atoms_that_moved_over_0.15_angstrom": {"O3": [3.29, 4.3, 2.59], "O6": [6.12, 0.08, 6.48], "O7": [1.15, 1.58, 5.24], "O9": [8.99, 9.1, 6.61], "O14": [6.4, 8.43, 6.04], "O22": [0.62, 10.95, 7.36], "O30": [11.64, 0.13, 1.86], "O32": [5.34, 4.93, 4.52], "O34": [5.64, 8.33, 3.2], "O37": [5.69, 5.41, 1.28], "O38": [8.59, 8.84, 3.46], "O39": [9.18, 3.96, 4.76], "O43": [3.47, 10.64, 6.01], "O44": [1.27, 4.58, 4.63], "O45": [10.34, 7.1, 4.54], "O47": [2.47, 7.56, 3.97], "O49": [8.55, 6.26, 6.35], "O53": [2.51, 6.65, 9.6], "O56": [1.37, 8.03, 6.76], "O58": [3.71, 2.91, 5.6], "O59": [3.9, 6.54, 6.87], "O60": [0.79, 9.86, 4.48], "Sc64": [4.88, 9.58, 10.37], "Sc68": [-0.27, 9.97, 2.64], "Sc69": [2.52, 0.25, 4.36], "Sc70": [1.25, 9.42, 8.37], "Sc74": [2.2, 2.39, 6.82], "Sc77": [4.26, 10.92, 7.81], "Sc78": [3.65, 8.34, 2.4], "Sc79": [9.08, 6.95, 2.44], "Sc81": [5.69, 6.29, 3.1], "Sc89": [10.04, -0.09, 5.78], "Sc90": [8.18, 7.87, 5.21], "Sc96": [10.67, 2.75, 4.19], "Sc103": [-0.24, 5.52, 5.52], "Al105": [1.2, 8.2, 5.0]}}]}